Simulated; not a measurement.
{"series": "Capture at the levels of Bi_Ti in anatase TiO₂", "what_changes": "the charge", "about": "These values are gathered from the members' own records, and the series may have further members that aren't given here. A pair of members is compared in the methods that have both. The methods disagree on it if two put it in opposite orders, each by more than any stated margin, and it's otherwise too close to tell if one is within that margin. Signs are counted likewise. A percentage is null where the mean size is within the margin. Agreement between methods doesn't show that they're right.", "quantities": [{"quantity": "the level above the valence band, in eV", "methods_and_checks": ["DFT, in supercells of 120 to 224 sites, with the screened hybrid HSE06, r²SCAN with 1/ε∞ of exact exchange (DD-r²SCAN), the middle-range hybrid HISS and plain r²SCAN. Each has its own band edges and its own curves, along the line between the two charges' minima. A small v is a vacancy. HSE06's levels passed their lab check, missing 55 measured ones, mostly in Si, Ge and GaN, by 0.13 eV on average (10% of the gap), while HISS's and r²SCAN's failed it. HSE06's differences within a host missed by 0.14 eV, nearly their own mean size, its only three in oxides were about 0.4 eV too shallow, and no gate oxide or silicon nitride was checked."], "members": [{"member": "(+1/0)", "note": "0 is never the stable charge.", "HSE06": 2.93, "DD-r²SCAN": 3.09, "HISS": 3.62, "r²SCAN": 2.12}, {"member": "(0/-1)", "note": "0 is never the stable charge.", "HSE06": 2.34, "DD-r²SCAN": 2.53, "HISS": 2.91, "r²SCAN": 1.69}], "agreement": {"margin": 0.03, "all methods": {"on_each_member's_sign": {"agree": 2, "disagree": 0}, "on_each_pair's_order": {"disagree": 0}}, "DD-r²SCAN against HSE06": {"on_each_member's_sign": {"agree": 2, "disagree": 0}, "on_each_pair's_order": {"disagree": 0}, "mean_difference": 0.175, "mean_absolute_difference_as_percent_of_the_mean_size": 6.6, "mean_absolute_difference_in_changes_between_members_as_percent_of_their_mean_size": 5.1}, "HISS against HSE06": {"on_each_member's_sign": {"agree": 2, "disagree": 0}, "on_each_pair's_order": {"disagree": 0}, "mean_difference": 0.63, "mean_absolute_difference_as_percent_of_the_mean_size": 23.9, "mean_absolute_difference_in_changes_between_members_as_percent_of_their_mean_size": 20.3}, "r²SCAN against HSE06": {"on_each_member's_sign": {"agree": 2, "disagree": 0}, "on_each_pair's_order": {"disagree": 0}, "mean_difference": -0.73, "mean_absolute_difference_as_percent_of_the_mean_size": 27.7, "mean_absolute_difference_in_changes_between_members_as_percent_of_their_mean_size": 27.1}}}, {"quantity": "the mean of the two charges' relaxation energies, in eV", "methods_and_checks": ["DFT, in supercells of 120 to 224 sites, with the screened hybrid HSE06, r²SCAN with 1/ε∞ of exact exchange (DD-r²SCAN), the middle-range hybrid HISS and plain r²SCAN. Each has its own band edges and its own curves, along the line between the two charges' minima. A small v is a vacancy. These missed their lab check: 20 in HSE06, mostly in GaN, were too large by 0.17 eV on average (53% of their mean), as an offset and not a factor, though changes within a host were good to 28%."], "members": [{"member": "(+1/0)", "note": "0 is never the stable charge.", "HSE06": 1.01, "DD-r²SCAN": 1.01, "HISS": 1.14, "r²SCAN": 0.83}, {"member": "(0/-1)", "note": "0 is never the stable charge.", "HSE06": 0.91, "DD-r²SCAN": 0.91, "HISS": 1.04, "r²SCAN": 0.78}], "agreement": {"margin": 0.03, "all methods": {"on_each_member's_sign": {"agree": 2, "disagree": 0}, "on_each_pair's_order": {"disagree": 0}}, "DD-r²SCAN against HSE06": {"on_each_member's_sign": {"agree": 2, "disagree": 0}, "on_each_pair's_order": {"disagree": 0}, "mean_difference": 0.0, "mean_absolute_difference_as_percent_of_the_mean_size": 0.0, "mean_absolute_difference_in_changes_between_members_as_percent_of_their_mean_size": 0.0}, "HISS against HSE06": {"on_each_member's_sign": {"agree": 2, "disagree": 0}, "on_each_pair's_order": {"disagree": 0}, "mean_difference": 0.13, "mean_absolute_difference_as_percent_of_the_mean_size": 13.5, "mean_absolute_difference_in_changes_between_members_as_percent_of_their_mean_size": 0.0}, "r²SCAN against HSE06": {"on_each_member's_sign": {"agree": 2, "disagree": 0}, "on_each_pair's_order": {"disagree": 0}, "mean_difference": -0.155, "mean_absolute_difference_as_percent_of_the_mean_size": 16.1, "mean_absolute_difference_in_changes_between_members_as_percent_of_their_mean_size": 50.0}}}, {"quantity": "the classical barrier to capturing an electron, in eV, where the level is in the gap and the curves give one under 2.5", "methods_and_checks": ["DFT, in supercells of 120 to 224 sites, with the screened hybrid HSE06, r²SCAN with 1/ε∞ of exact exchange (DD-r²SCAN), the middle-range hybrid HISS and plain r²SCAN. Each has its own band edges and its own curves, along the line between the two charges' minima. A small v is a vacancy. These missed their lab check: half of 16 in HSE06 were 0.12 to 2.3 eV where the measured activation energy is under 0.09, so a high one doesn't show that the real capture is slow."], "members": [{"member": "(+1/0)", "note": "0 is never the stable charge.", "HSE06": 0.02, "DD-r²SCAN": 0.0, "HISS": 0.02, "r²SCAN": 0.06}, {"member": "(0/-1)", "note": "0 is never the stable charge. r²SCAN's rests on an extended curve.", "HSE06": 0.05, "DD-r²SCAN": 0.08, "HISS": 0.06, "r²SCAN": 0.0}], "agreement": {"margin": 0.03, "all methods": {"on_each_member's_sign": {"agree": 0, "disagree": 0, "too_close_to_tell": 2}, "on_each_pair's_order": {"agree": 0}}, "DD-r²SCAN against HSE06": {"on_each_member's_sign": {"disagree": 0}, "on_each_pair's_order": {"agree": 0, "disagree": 0}, "mean_difference": 0.005, "mean_absolute_difference_as_percent_of_the_mean_size": 71.4, "mean_absolute_difference_in_changes_between_members_as_percent_of_their_mean_size": 166.7}, "HISS against HSE06": {"on_each_member's_sign": {"disagree": 0}, "on_each_pair's_order": {"agree": 0, "disagree": 0}, "mean_difference": 0.005, "mean_absolute_difference_as_percent_of_the_mean_size": 14.3, "mean_absolute_difference_in_changes_between_members_as_percent_of_their_mean_size": 33.3}, "r²SCAN against HSE06": {"on_each_member's_sign": {"agree": 0, "disagree": 0, "too_close_to_tell": 2}, "on_each_pair's_order": {"agree": 0, "disagree": 0}, "mean_difference": -0.005, "mean_absolute_difference_as_percent_of_the_mean_size": 128.6, "mean_absolute_difference_in_changes_between_members_as_percent_of_their_mean_size": 300.0}}}, {"quantity": "the classical barrier to capturing a hole, in eV, where the level is in the gap and the curves give one under 2.5", "methods_and_checks": ["DFT, in supercells of 120 to 224 sites, with the screened hybrid HSE06, r²SCAN with 1/ε∞ of exact exchange (DD-r²SCAN), the middle-range hybrid HISS and plain r²SCAN. Each has its own band edges and its own curves, along the line between the two charges' minima. A small v is a vacancy. These missed their lab check: half of 16 in HSE06 were 0.12 to 2.3 eV where the measured activation energy is under 0.09, so a high one doesn't show that the real capture is slow."], "members": [{"member": "(+1/0)", "note": "0 is never the stable charge."}, {"member": "(0/-1)", "note": "0 is never the stable charge. r²SCAN's rests on an extended curve."}]}]}